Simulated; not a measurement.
{"formula": "Ag2TcF8", "space_group": "C2/m", "property": "relaxed structure and formation energy", "method": {"name": "r²SCAN+rVV10", "program": "dft", "known_error": "On layered crystals in our tests, it missed measured formation enthalpies by 0.08 eV per atom and volumes by 1.9% on average; but in 131 F-rich crystals, r²SCAN+rVV10, mostly without a U, made every volume smaller than the measured one, by 6% on average. Its competing phases and elements may have used any of our builds. Put on one zero, their energies agreed within 0.13 meV per atom in nine of ten, but about one magnetic run in fifty ended in another state."}, "notes": ["A learned potential took the relaxation's first steps, and DFT finished it. No distortion of lower symmetry was looked for, except any that an order of spins or orbitals brings, so the crystal may be unstable against one.", "The hull is built from a list of measured and predicted phases of these elements, in the same method. Most of those were relaxed by a learned potential and then loosely by DFT, which in a few left the potential's cell as it was.", "In our tests the cohesive energies of 22 transition metals missed by 0.4 eV per atom on average, and a compound carries its elements' errors in proportion.", "The density takes Tc's mass number as 98.", "The states at the Fermi level are averaged over about 0.1 eV.", "A label such as F1 counts that element's sites, in the structure's order.", "The formation energy is relative to fcc Ag, hcp Tc and F₂ molecules.", "Our list of phases has no other structure of this formula, so none was compared.", "Technetium has no stable isotope, so this crystal is radioactive.", "Without a U, r²SCAN+rVV10 can turn an insulating oxide or halide with moments into a metal.", "r²SCAN+rVV10 can give a metal moments that are too large, or that the real one lacks, and can choose the wrong order."], "structure": {"cell": {"a": 9.232, "b": 7.497, "c": 4.464, "beta": 98.26}, "sites": [["Ag", "4i", 0.3631, 0, 0.7198], ["Tc", "2a", 0, 0, 0], ["F", "4i", 0.1256, 0, 0.6938], ["F", "4i", 0.3998, 0, 0.2331], ["F", "8j", 0.122, 0.178, 0.1958]], "relaxed_in": "r²SCAN+rVV10", "before_relaxation": {"source": "a calculated one from the Alexandria database", "space_group": "C2/m", "cell": {"a": 9.991, "b": 7.859, "c": 4.511, "beta": 90.67}, "sites": [["Ag", "4i", 0.3755, 0, 0.7553], ["Tc", "2a", 0, 0, 0], ["F", "4i", 0.1486, 0, 0.7311], ["F", "4i", 0.3971, 0, 0.2554], ["F", "8j", 0.0896, 0.1718, 0.2204]]}}, "values": {"formation_energy_eV_per_atom": -1.84, "energy_above_hull_meV_per_atom": 40, "cohesive_energy_eV_per_atom": 3.67, "band_gap_eV": 0.0, "states_at_fermi_level_per_eV_per_atom": 0.37, "unenhanced_sommerfeld_coefficient_mJ_per_K2_per_mol_of_atoms": 0.87, "density_g_per_cm3": 5.06, "volume_Å3_per_atom": 13.9, "magnetic_order": "ferrimagnetic", "kind_of_order_is_decided_in_this_method": true, "net_moment_μB_per_formula_unit": 1.0, "dimensions_of_bonding": 3, "is_polar": false, "nearest_neighbours_Å": {"Tc–F": 1.88, "Ag–F": 2.17}, "neighbours": {"Ag": "6 F at 2.17 to 2.44 Å [AgF₆ octahedron, uneven bonds, angles 79 to 104°]", "Tc": "6 F (4 at 1.88 and 2 at 1.91 Å) [TcF₆ octahedron]", "F1": "1 Tc at 1.91 Å and 1 Ag at 2.18 Å (Tc–F–Ag 132°)", "F2": "3 Ag (1 at 2.17, 1 at 2.25 and 1 at 2.27 Å)", "F3": "1 Tc at 1.88 Å and 1 Ag at 2.44 Å (Tc–F–Ag 142°)"}, "shortest_distances_of_other_pairs_Å": {"Ag–Ag": 3.29, "Ag–Tc": 3.74}, "lowest_mixture_of_other_formulas": [{"formula": "AgTcF6", "space_group": "R-3", "share_of_atoms": 0.727, "formation_energy_eV_per_atom": -2.082, "structure_is_by_analogy": true}, {"formula": "AgF2", "space_group": "Pbca", "share_of_atoms": 0.273, "formation_energy_eV_per_atom": -1.343, "structure_is_from": "the Materials Project"}], "energy_above_that_mixture_meV_per_atom": 40}, "notes_on_the_results": {"notes": ["Through its 6 F, Ag shares edges with 2 Ag, and corners with 2 Ag (Ag–F–Ag 163°) and 3 Tc. Through its 6 F, Tc shares corners with 6 Ag."]}, "run_times": {"relaxation_and_ground_state": ["The learned potential PET-MAD, first guess at the structure, which DFT may not use (11 atoms): 13 s on 4 vCPUs (AMD EPYC).", "r²SCAN+rVV10 single point, 2 runs (11 atoms): 10 s (54 k-points, spin-polarised) and 15 s (192 k-points, light settings) on 4 vCPUs.", "r²SCAN+rVV10 single point, 26 runs (spin-polarised): from 4 s (11 atoms, 192 k-points, light settings) to 1.9 min (44 atoms, 160 k-points) on 16 vCPUs, summing to 7.2 min.", "r²SCAN+rVV10 relaxation, 4 runs (spin-polarised): from 18 s (11 atoms, 288 k-points, 8 steps) to 2.2 min (44 atoms, 72 k-points, 8 steps) on 16 vCPUs, summing to 5.0 min.", "r²SCAN+rVV10 single point with band energies, 2 runs (11 atoms, 640 k-points, spin-polarised): 12 s (bands at 70 k-points) and 47 s (bands at 436 k-points) on 16 vCPUs.", "Together these used 3.6 vCPU-hours."]}}